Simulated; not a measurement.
{"material": "amorphous SiO₂/largely crystalline HfO₂ with an oxide layer of 75% Ba and 25% Ga", "family": "dipole layers between amorphous silica and largely crystalline hafnia", "design": {"dopant": "Ba", "codopant": "Ga", "share": 25}, "added_cations_1e14_per_cm2": {"Ba": 5.44, "Ga": 1.81}, "method": "Learned potentials made this structure. NEP89 quenched the two films, and PET-MAD relaxed them, and then, with every mass set to 25 u, melted the middle of the stack at 5000 K, held it at 3200 K for 4.5 ps, cooled it to 1400 K in 9 ps and then to 100 K, and relaxed it. r²SCAN at 500 eV (PAW, Γ point, dipole correction) then relaxed it for up to 12 steps, towards 0.12 eV/Å. Atoms tagged 0 stayed where the potentials put them, and those tagged 2 moved as one body. The undoped stacks' and crystalline oxides' values were calculated beforehand in the DFT code, with the same PAW files. A threshold shift is the vacuum step of a blank, which is the same stack with a layer of HfO₂, less this stack's.", "check_against_measurements": "This method missed its check: for six elements, differences between mean shifts were 0.32 V off, where 0.25 was allowed and predicting no change gives 0.44. That supports a large change's direction, and not its size. The other quantities are unchecked. No measured shift was compared for Ba. No measured shift was compared for Ga.", "limits": "There is no silicon channel, gate metal or fixed charge, and the layer was put at the interface by hand. The potentials have no explicit long-range electrostatics. PET-MAD's energies favour large dipoles more than r²SCAN's do, so it probably exaggerates differences between layers. The slab's free faces can set its gap. The melt's height is fixed by an assumed volume for each oxide, which the added thickness mostly repeats.", "note": "This is one small glass. Its step scatters from glass to glass by 0.6 to 1.2 V, depending on the layer, so only the mean of many is a prediction. A state's shares are as the DFT code divides it among the atoms, and another division would give other shares.", "zero_of_the_shifts": "The blank only adds HfO₂ to HfO₂, which should shift nothing, yet its vacuum step lies 0.26 ± 0.05 V from that of the stack with no layer, for an unknown cause. So the zero of these shifts is unsure by about that much, and those from the blank were mostly more negative than the measured ones.", "threshold_shift_of_all_cells_V": {"mean": -0.986, "standard_error": 0.088, "cells": 128, "mean_from_the_stack_with_no_layer": -0.721}, "r2SCAN": {"vacuum_step_hafnia_less_silica_eV": -0.738, "slab_gap_eV": 4.088, "highest_filled_state_shares": {"O": 0.96, "Si": 0.0, "Hf": 0.03, "Ba": 0.01, "Ga": 0.0}, "lowest_empty_state_shares": {"O": 0.57, "Si": 0.06, "Hf": 0.08, "Ba": 0.27, "Ga": 0.02}, "threshold_shift_V": -0.433, "largest_force_left_eV_per_angstrom": 0.116, "dopants": {"Ba": {"effective_coordination_number": 4.66, "oxygen_bond_angstrom": 2.674, "share_of_its_oxygens_on_Si": 0.39, "share_of_its_oxygens_on_Hf": 0.61}, "Ga": {"effective_coordination_number": 3.97, "oxygen_bond_angstrom": 1.847, "share_of_its_oxygens_on_Si": 0.5, "share_of_its_oxygens_on_Hf": 0.38}}, "Si_O_Si_bridges": 43, "oxygens_on_one_Si": 10, "O_O_bonds": 0}, "structure_from_the_learned_potentials": {"cell_angstrom": [10.5, 10.5, 29.0], "elements": "O O O O O Si Si O O O O O O O Si O O Si O O O Si Si Si Si O O Si O O O Si O Si O O O O O O O Si O O O Si O Si O O Si Si O O Si O Si O O Si Si O O O Si O Si O O Si O Si Hf Hf Hf Hf Hf O O O O Hf O O Hf O Hf Hf Hf O O O O Hf O Hf O O O O O O O O O O O O O O O Hf Hf O Hf O Hf O O O Hf O Hf O O O O Hf O Hf O Hf Hf Hf O O O O O O O O O Hf Ba O Ba Ba O O Ga Ga O Ba O Ba O O Ba O O", "tags": "11101111001111100001111010001011000001101101100001000001001011000110000121212121212221212211122211122221221121121221221211112211111121221221221111111111111111111", "positions_angstrom": [[7.665, 5.877, 17.16], [2.457, 8.217, 10.586], [2.167, 4.312, 9.884], [6.349, 4.383, 5.626], [6.583, 9.054, 9.06], [3.526, 8.481, 11.844], [3.133, 3.415, 10.878], [5.029, 8.367, 11.194], [3.03, 7.819, 5.979], [0.044, 4.913, 8.357], [10.202, 0.372, 9.804], [6.205, 2.963, 12.237], [2.743, 0.183, 9.721], [5.957, 5.85, 12.014], [7.406, 7.008, 15.933], [4.617, 9.996, 6.147], [5.6, 1.878, 5.633], [1.66, 4.864, 8.413], [2.139, 3.711, 7.381], [3.644, 4.43, 11.976], [7.938, 4.567, 10.975], [7.288, 3.075, 11.038], [2.496, 9.153, 9.245], [7.954, 4.515, 5.891], [7.143, 6.012, 10.947], [3.749, 8.804, 8.327], [10.024, 2.492, 7.312], [2.183, 3.877, 5.76], [6.678, 2.901, 9.567], [4.959, 3.397, 7.706], [9.91, 8.929, 12.364], [9.76, 1.692, 10.692], [3.728, 3.622, 5.33], [8.817, 10.15, 6.027], [9.662, 0.844, 5.295], [1.021, 2.878, 5.165], [1.15, 9.013, 8.325], [5.292, 0.393, 10.702], [6.723, 6.531, 9.414], [2.187, 6.271, 7.818], [0.113, 1.911, 11.992], [3.661, 0.761, 10.942], [5.723, 0.973, 8.105], [9.428, 8.466, 9.757], [3.035, 7.679, 13.119], [6.803, 7.678, 8.177], [1.872, 5.429, 5.351], [10.202, 9.527, 8.809], [5.679, 7.827, 7.008], [3.399, 10.113, 12.158], [5.149, 3.364, 6.078], [10.038, 2.383, 5.684], [9.385, 9.998, 7.528], [8.171, 4.303, 7.506], [5.798, 0.552, 6.523], [4.12, 2.444, 9.874], [9.48, 3.697, 8.254], [8.848, 3.365, 5.144], [8.194, 1.74, 11.326], [4.233, 8.568, 6.813], [6.07, 9.449, 10.553], [9.538, 2.967, 9.681], [7.244, 10.468, 6.143], [8.555, 5.945, 5.374], [9.135, 7.288, 6.093], [2.841, 1.992, 11.704], [5.388, 2.369, 8.832], [8.223, 7.359, 7.452], [0.26, 7.228, 6.271], [1.817, 6.752, 6.306], [8.934, 8.699, 5.292], [8.809, 8.552, 11.286], [1.022, 1.386, 23.419], [8.125, 4.893, 19.084], [3.616, 3.137, 22.335], [2.698, 8.413, 19.369], [8.865, 6.636, 22.311], [4.142, 3.05, 20.121], [2.5, 4.885, 22.039], [10.033, 4.869, 18.409], [7.745, 4.887, 22.027], [6.514, 4.309, 16.12], [4.987, 3.141, 23.808], [7.429, 10.131, 23.845], [6.281, 1.385, 23.431], [9.078, 10.329, 20.189], [3.617, 6.638, 22.332], [8.169, 1.502, 18.959], [8.863, 10.136, 22.31], [2.174, 3.134, 23.856], [1.094, 7.171, 19.743], [2.51, 8.827, 17.443], [2.482, 1.301, 18.644], [6.282, 4.886, 23.428], [10.232, 3.136, 23.786], [1.026, 4.884, 23.421], [7.498, 8.574, 19.036], [1.02, 6.177, 15.478], [6.663, 8.428, 16.231], [5.027, 1.393, 21.849], [5.027, 8.387, 21.848], [7.43, 6.637, 23.842], [2.172, 6.637, 23.848], [6.424, 0.614, 19.485], [7.746, 8.386, 22.024], [10.274, 1.39, 21.83], [7.854, 3.241, 15.119], [8.59, 3.182, 20.186], [10.274, 8.39, 21.831], [1.201, 3.2, 20.283], [1.259, 1.199, 15.914], [6.283, 8.384, 23.426], [0.902, 5.092, 19.779], [7.43, 3.138, 23.844], [1.026, 8.388, 23.419], [6.286, 5.797, 19.566], [3.615, 10.14, 22.331], [4.986, 10.14, 23.803], [6.299, 6.104, 15.141], [2.171, 10.137, 23.852], [0.982, 10.137, 17.142], [8.907, 6.609, 20.197], [4.433, 1.148, 19.445], [4.898, 8.463, 18.62], [10.233, 6.638, 23.786], [4.986, 6.638, 23.808], [10.046, 8.504, 17.627], [9.743, 8.449, 19.599], [3.613, 10.036, 20.289], [6.012, 7.715, 20.019], [2.526, 5.006, 18.63], [4.372, 4.859, 19.345], [8.863, 3.137, 22.311], [0.87, 1.342, 19.883], [2.498, 1.389, 22.036], [10.274, 4.885, 21.833], [10.19, 1.417, 18.296], [2.501, 8.39, 22.038], [5.024, 4.891, 21.848], [4.959, 4.374, 17.502], [10.23, 10.142, 23.785], [7.745, 1.386, 22.033], [5.033, 3.842, 14.675], [6.399, 9.803, 17.696], [1.133, 0.191, 13.42], [7.449, 9.492, 11.437], [7.288, 1.236, 13.88], [3.342, 2.529, 16.436], [0.709, 9.094, 15.423], [7.84, 0.554, 17.195], [10.422, 7.526, 16.058], [5.24, 4.421, 12.927], [4.864, 0.698, 17.48], [0.459, 6.655, 12.965], [8.83, 7.18, 15.181], [3.526, 7.087, 15.668], [7.557, 3.312, 17.883], [8.323, 7.006, 11.526], [10.076, 3.379, 16.318], [1.034, 9.721, 19.449], [3.867, 6.76, 20.219]]}, "structure_after_r2SCAN": {"cell_angstrom": [10.5, 10.5, 29.0], "elements": "O O O O O Si Si O O O O O O O Si O O Si O O O Si Si Si Si O O Si O O O Si O Si O O O O O O O Si O O O Si O Si O O Si Si O O Si O Si O O Si Si O O O Si O Si O O Si O Si Hf Hf Hf Hf Hf O O O O Hf O O Hf O Hf Hf Hf O O O O Hf O Hf O O O O O O O O O O O O O O O Hf Hf O Hf O Hf O O O Hf O Hf O O O O Hf O Hf O Hf Hf Hf O O O O O O O O O Hf Ba O Ba Ba O O Ga Ga O Ba O Ba O O Ba O O", "tags": "11101111001111100001111010001011000001101101100001000001001011000110000121212121212221212211122211122221221121121221221211112211111121221221221111111111111111111", "positions_angstrom": [[7.724, 6.151, 16.784], [2.511, 8.206, 10.57], [2.134, 4.275, 9.875], [6.349, 4.383, 5.626], [6.65, 9.07, 9.028], [3.646, 8.44, 11.789], [3.106, 3.367, 10.863], [5.13, 8.364, 11.115], [3.03, 7.819, 5.979], [0.044, 4.913, 8.357], [10.196, 0.368, 9.827], [6.153, 2.932, 12.17], [2.766, 0.179, 9.74], [5.856, 5.84, 11.822], [7.423, 7.251, 15.535], [4.617, 9.996, 6.147], [5.6, 1.878, 5.633], [1.66, 4.864, 8.413], [2.139, 3.711, 7.381], [3.546, 4.415, 11.963], [7.911, 4.552, 10.951], [7.296, 3.046, 11.042], [2.5, 9.159, 9.242], [7.954, 4.515, 5.891], [7.119, 5.99, 10.865], [3.749, 8.804, 8.327], [10.024, 2.492, 7.312], [2.183, 3.877, 5.76], [6.719, 2.839, 9.555], [4.959, 3.397, 7.706], [10.038, 8.8, 12.24], [9.78, 1.738, 10.664], [3.728, 3.622, 5.33], [8.817, 10.15, 6.027], [9.662, 0.844, 5.295], [1.021, 2.878, 5.165], [1.15, 9.013, 8.325], [5.365, 0.404, 10.662], [6.695, 6.5, 9.338], [2.187, 6.271, 7.818], [0.255, 2.148, 11.821], [3.744, 0.724, 10.94], [5.723, 0.973, 8.105], [9.435, 8.428, 9.7], [3.196, 7.569, 13.02], [6.803, 7.678, 8.177], [1.872, 5.429, 5.351], [10.202, 9.527, 8.809], [5.679, 7.827, 7.008], [3.524, 10.06, 12.14], [5.149, 3.364, 6.078], [10.038, 2.383, 5.684], [9.385, 9.998, 7.528], [8.171, 4.303, 7.506], [5.798, 0.552, 6.523], [4.126, 2.457, 9.855], [9.48, 3.697, 8.254], [8.848, 3.365, 5.144], [8.257, 1.754, 11.383], [4.233, 8.568, 6.813], [6.166, 9.472, 10.526], [9.467, 2.97, 9.652], [7.244, 10.468, 6.143], [8.555, 5.945, 5.374], [9.135, 7.288, 6.093], [2.93, 1.94, 11.718], [5.403, 2.37, 8.832], [8.223, 7.359, 7.452], [0.26, 7.228, 6.271], [1.817, 6.752, 6.306], [8.934, 8.699, 5.292], [8.851, 8.495, 11.246], [1.09, 1.662, 22.977], [8.204, 5.17, 18.684], [3.684, 3.412, 21.892], [2.75, 8.682, 18.986], [8.933, 6.912, 21.869], [4.177, 3.315, 19.699], [2.568, 5.16, 21.596], [10.103, 5.14, 17.987], [7.813, 5.163, 21.584], [6.583, 4.534, 15.792], [5.055, 3.416, 23.365], [7.497, 10.406, 23.402], [6.349, 1.66, 22.988], [9.137, 10.618, 19.744], [3.685, 6.914, 21.889], [8.215, 1.779, 18.486], [8.931, 10.412, 21.868], [2.242, 3.409, 23.413], [1.151, 7.435, 19.342], [2.571, 9.051, 17.068], [2.518, 1.537, 18.232], [6.35, 5.162, 22.985], [10.3, 3.411, 23.344], [1.094, 5.159, 22.979], [7.543, 8.861, 18.613], [0.978, 6.279, 15.129], [6.69, 8.69, 15.801], [5.094, 1.668, 21.407], [5.095, 8.662, 21.405], [7.498, 6.912, 23.4], [2.24, 6.912, 23.406], [6.471, 0.897, 19.015], [7.814, 8.661, 21.581], [10.342, 1.665, 21.387], [7.909, 3.487, 14.752], [8.667, 3.432, 19.746], [10.342, 8.666, 21.389], [1.277, 3.47, 19.826], [1.268, 1.389, 15.504], [6.351, 8.659, 22.984], [0.982, 5.368, 19.339], [7.498, 3.413, 23.402], [1.094, 8.663, 22.976], [6.352, 6.064, 19.157], [3.683, 10.415, 21.888], [5.054, 10.415, 23.36], [6.305, 6.318, 14.795], [2.239, 10.412, 23.409], [1.034, 10.35, 16.755], [8.953, 6.881, 19.76], [4.472, 1.425, 18.996], [4.966, 8.7, 18.187], [10.301, 6.913, 23.343], [5.054, 6.913, 23.365], [10.084, 8.72, 17.222], [9.795, 8.719, 19.177], [3.707, 10.305, 19.85], [6.085, 7.98, 19.596], [2.613, 5.325, 18.18], [4.446, 5.131, 18.975], [8.931, 3.413, 21.869], [0.886, 1.616, 19.45], [2.566, 1.664, 21.594], [10.342, 5.16, 21.391], [10.225, 1.67, 17.845], [2.569, 8.666, 21.596], [5.092, 5.166, 21.406], [5.033, 4.614, 17.171], [10.298, 10.418, 23.342], [7.813, 1.661, 21.59], [5.04, 3.972, 14.521], [6.413, 10.049, 17.277], [1.149, 0.228, 13.115], [7.543, 9.511, 11.403], [7.328, 1.234, 13.988], [3.288, 2.836, 16.075], [0.783, 9.252, 15.08], [7.848, 0.817, 16.699], [10.432, 7.712, 15.634], [5.217, 4.441, 12.776], [4.893, 0.949, 17.024], [0.757, 6.514, 12.583], [8.83, 7.431, 14.775], [3.57, 7.109, 15.555], [7.63, 3.579, 17.474], [8.271, 6.99, 11.449], [10.152, 3.679, 15.865], [1.088, 9.989, 19.034], [3.932, 7.038, 19.798]]}, "run_times": ["melt and quench of 2 cells with the learned potential PET-MAD, 64 runs (161 atoms): 2,061 to 5,702 s each on 4 vCPUs (AMD EPYC, Intel Xeon).", "r²SCAN relaxation, 128 runs (161 atoms): 118 to 1,322 s each on 16 vCPUs (AMD EPYC, Intel Xeon).", "HSE06 single point, 4 runs (161 atoms): 533 to 965 s each on 16 vCPUs (AMD EPYC, Intel Xeon)."]}